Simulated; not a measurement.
{"formula": "Zn2SiO4", "space_group": "R-3", "property": "lattice thermal conductivity", "of": {"temperature_K": 300}, "method": {"name": "the phonons' Boltzmann equation with three-phonon, four-phonon and isotope scattering, and wave-like tunnelling between branches, on forces from r²SCAN", "program": "The DFT code, phono3py 4.13 and FourPhonon 1.3, with our own scripts for the force constants", "known_error": "Our test against measurement left out runs that failed such a check."}, "notes": ["An element's sites are numbered in the order in which the structure lists them.", "Wavevectors q are in the reciprocal axes of the conventional cell. After ≡ comes the shortest equivalent one.", "The remaining notes are on the crystal's structure and ground state.", "The gap in r²SCAN is typically 20 to 30% too narrow, by our tests."], "caution": "Some of these results are doubtful; see the notes after them.", "structure": {"cell": {"a": 13.942, "c": 9.289}, "sites": [["Zn", "18f", 0.0171, 0.2094, 0.0844], ["Zn", "18f", 0.0222, 0.2145, 0.4183], ["Si", "18f", 0.0155, 0.2114, 0.7504], ["O", "18f", 0.0036, 0.3219, 0.7488], ["O", "18f", 0.077, 0.2057, 0.8965], ["O", "18f", 0.082, 0.2079, 0.6068], ["O", "18f", 0.105, 0.2156, 0.25]], "relaxed_in": "r²SCAN", "starting_structure": "a measured one from the Crystallography Open Database"}, "values": {"conductivity_W_per_m_K": null}, "ground_state": {"method": "r²SCAN", "program": "dft", "energy_above_hull_meV_per_atom": 0, "magnetic_order": "none"}, "notes_on_the_results": {"notes": ["The conductivity isn't settled, since the mesh of phonons is too coarse for it.", "The solution itself came to 5.91 W/(m K), as a mean over directions. That and the figures below may be far off, and count as no values. The force constants were fitted to the forces in 48 randomly displaced supercells, with Born charges found by perturbation theory with r²SCAN.", "By direction, the solution came to 4.77 W/(m K) in the plane of a and b, and 8.17 along c.", "The heat capacity is 2.35 MJ/(m³ K). In displacements as large as classical thermal motion's, the cubic forces are 16% of the harmonic ones. The strongest bonds set that figure, which says little of a loosely held atom. Over all the modes, most of which carry little heat, the phonons' widths are on average 1.5% of their frequencies. Four-phonon collisions make 9% of the scattering of those that carry the heat.", "Half of the heat is carried by phonons below 54 cm⁻¹, and nine tenths below 114, in a spectrum that reaches 1001 and whose widest gap runs from 629 to 866. Half is carried by free paths of over 71 nm, in modes that hold 0.53% of the heat capacity. Half is carried by phonons that are faster than 2.7 km/s, and half by those that live longer than 22 ps. These medians follow whichever modes still carry the heat, so more scattering can raise them.", "By frequency, in steps of 20 cm⁻¹ from zero, the shares of the heat are 6, 20, 41, 14, 7, 5, 2 and 2%, with 4% above 160. By branch, counted from the lowest at each wavevector, the first 6 carry 24, 39, 16, 2, 1 and 2%, and the other 120 together 16%.", "These are the 8 modes with the largest shares of the heat on this mesh of 135 wavevectors, each with its number of equivalent wavevectors, its frequency, speed and lifetime, and their joint share: branch 2 at q = (0, 1/3, 1/5), ×6, 42 cm⁻¹, 3.4 km/s, 55 ps, 6.4%; branch 2 at q = (1/3, 0, 1/5), ×6, 41 cm⁻¹, 3.3 km/s, 53 ps, 5.9%; branch 1 at q = (1/3, 0, 0), ×6, 23 cm⁻¹, 2.5 km/s, 75 ps, 5.9%; branch 3 at q = (1/3, 0, 0), ×6, 57 cm⁻¹, 5.5 km/s, 15 ps, 5.7%; branch 2 at q = (1/3, 0, 0), ×6, 25 cm⁻¹, 2.8 km/s, 56 ps, 5.4%; branch 3 at q = (0, 0, 1/5), ×2, 54 cm⁻¹, 7.0 km/s, 24 ps, 3.8%; branch 1 at q = (0, 1/3, 1/5), ×6, 31 cm⁻¹, 2.7 km/s, 41 ps, 3.0%; branch 1 at q = (0, 0, 1/5), ×2, 18 cm⁻¹, 2.7 km/s, 120 ps, 2.9%. The modes nearest Γ also stand for the longer waves that the mesh misses, so their shares, and those of the lowest frequencies, depend on the mesh.", "It would be 10% higher without four-phonon scattering, 1% higher with one isotope of each element, and the same by relaxation times, which treat every collision as resisting the flow. Tunnelling between modes gives 8% of it, or 0.45 W/(m K), which is left out of the shares of the heat above. Our own correction for the longest sound waves, which phono3py's mesh samples poorly, gives 17% of the conductivity. In grains of 100 nm, whose walls scatter every phonon, it is 3.48 W/(m K), or 59% as much. Of the heat in those grains, tunnelling aside, half is carried below 61 cm⁻¹ and nine tenths below 142, and the lowest three branches carry 65%. With the bulk crystal's tunnelling, the conductivity within such a grain is 2.79 W/(m K) along a, 2.79 along b and 4.86 along c. Tunnelling isn't calculated again for the mean values without four-phonon scattering, with one isotope of each element and in grains, but is held at 0.45 W/(m K).", "By the fitted force constants, the lowest optical mode at Γ is 75 cm⁻¹, moving the atoms mostly perpendicular to c, with 69% of its kinetic energy on Zn (38% on Zn1 and 30% on Zn2), 21% on O (10% on O3) and 10% on Si; and the lowest mode of the waves that double the cell, at q = (0, 1/2, 1) ≡ (1/2, 1/2, 0), is 43 cm⁻¹, moving the atoms mostly perpendicular to c, with 61% of its kinetic energy on Zn (32% on Zn2 and 29% on Zn1), 28% on O and 11% on Si.", "A separate calculation of its harmonic spectrum, by frozen waves, found no imaginary mode at its own wavevectors."]}, "run_times": {"this_property": ["Drawing of randomly displaced supercells: 4 s on 4 vCPUs (AMD EPYC).", "r²SCAN single point, 52 runs: from 11 s (126 atoms, 2 k-points) to 56 s (210 atoms, 4 k-points) on 16 vCPUs (AMD EPYC), summing to 23 min.", "r²SCAN DFPT permittivity and Born charges with their ground state (42 atoms, 3×3×3 k-mesh, further k-points of its own for the field's response): 3.5 min on 4 vCPUs (Intel Xeon Platinum 8488C).", "phono3py and FourPhonon, phonon Boltzmann transport with three-phonon scattering and randomly sampled four-phonon processes, after a fit of force constants to given forces (42 atoms, 135 three-phonon q-points): 14 min on 16 vCPUs (AMD EPYC).", "Together these used 10 vCPU-hours."]}}